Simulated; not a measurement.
{"formula": "Y3IrO6", "space_group": "R-3", "property": "point defect", "of": {"defect": "interstitial H"}, "method": {"name": "HSE06 supercell at one k-point, with the atoms held where r²SCAN left them after a search in PBEsol, and corrected for its size", "program": "VASP 6.6.1, with our DFT code for the band gap and the permittivities, and pydefect 0.10.1 for the correction", "known_error": "Hydrogen's levels were 0.09 eV from measured ones on average in eight semiconductors, though in wide gaps it came out deep where a shallow state is also seen."}, "notes": ["Charges from +1 to −1 were calculated, in a supercell of 60 atoms whose images lie 9.7 Å apart. There, at one mean-value k-point, away from Γ, VASP relaxed 13 defect structures with PBEsol, and then, with r²SCAN, the best at each charge that the defect held. A relaxation stops, often at its first step in the second functional, once it is predicted to gain under 4 meV more in the first or 8 meV in the second, and that gain is counted. One that runs out of steps may have up to 50 meV left. The size correction (after Kumagai and Oba) uses a static permittivity of 13.2 to 13.6 by axis.", "Only its likeliest places were calculated, so a lower one may have been missed. Only the nearest neighbours are listed, so longer bonds may be left out.", "In such a compound of Ir, HSE06's gap may be too wide as well as too narrow, and the levels' depths err with it.", "The remaining notes are on the crystal's structure and ground state.", "In our tests on compounds of Rh, Ir, Pd, Pt or Au with oxygen or a halogen, the gap in r²SCAN was typically 30 to 50% narrower than HSE06's, which may itself be too wide.", "With spin–orbit coupling a gap in r²SCAN is usually too narrow, so it needn't be nearer the real one than the gap without."], "structure": {"cell": {"a": 9.669, "c": 9.996}, "sites": [["Y", "18f", 0.0464, 0.267, 0.1865], ["Ir", "3a", 0, 0, 0], ["Ir", "3b", 0, 0, 0.5], ["O", "18f", 0.0305, 0.197, 0.8939], ["O", "18f", 0.0366, 0.2094, 0.4017]], "relaxed_in": "r²SCAN", "starting_structure": "a calculated one from the Alexandria database"}, "values": {"host_band_gap_eV": 3.85, "stable_charges": [1, -1], "transition_levels": [{"charges": "+1/-1", "above_valence_band_eV": 1.78, "below_conduction_band_eV": 2.07}]}, "ground_state": {"method": "r²SCAN", "program": "our DFT code", "energy_above_hull_meV_per_atom": 78, "magnetic_order": "none"}, "notes_on_the_results": {"notes": ["VASP then ran HSE06 on three of the defect's structures and on the perfect cell, with the atoms held. Those are the states that were stable in r²SCAN or might become so, and the hybrid hasn't tested any other charge. The valence-band top is the perfect cell's highest level, moved by r²SCAN's step from its k-point to the true top, and the gap of 3.9 eV is HSE06's by our DFT code. These values leave out spin–orbit coupling, which narrows the ground state's gap by 0.21 eV.", "As the Fermi level rises through the gap, the defect's charge goes from +1 to −1. (+1/−1) lies 1.78 eV above the valence-band top and 2.07 eV below the conduction-band bottom. It takes more than one electron at once (negative U), and there the charge 0 lies 0.58 eV higher.", "Counting from the valence-band top, the study from r²SCAN's energies, in the same gap, has (+1/−1) at 1.70 eV.", "At a charge of +1, it has 1 O at 0.99 Å. At a charge of −1, it has 4 Y at 2.24 to 2.53 Å and 6 O at 2.34 to 2.60 Å."]}, "run_times": {"this_property": ["Our DFT code, r²SCAN single point (20 atoms, 54 k-points): 11 s on 4 vCPUs (Intel Xeon 6975P-C).", "Our DFT code, HSE06 single point with band energies (20 atoms, 54 k-points, bands at 1 k-point): 72 s on 16 vCPUs (AMD EPYC).", "Our DFT code, r²SCAN single point with band energies (20 atoms, 81 k-points, bands at 4 k-points): 7 s on 4 vCPUs (AMD EPYC).", "Our DFT code, r²SCAN DFPT Γ-point phonons, permittivity and Born charges with their ground state (20 atoms, 54 k-points, further k-points of its own for the field's response): 2.7 min on 4 vCPUs (Intel Xeon 6975P-C).", "pydefect, finite-size charge corrections, 15 runs: 2 to 3 s each on 4 vCPUs (AMD EPYC), summing to 40 s.", "Its runs, timed or not, include those on the perfect crystal, and the semilocal search for the defect's structures."]}}